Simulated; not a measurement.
{"formula": "MgHfAuZn", "space_group": "F-43m", "property": "relaxed structure and formation energy", "method": {"name": "r²SCAN", "program": "our DFT code", "known_error": "On alloys and other crystals with few anions or none in our tests, it missed measured formation enthalpies by 0.05 eV per atom and volumes by 1.5% on average. Its competing phases and elements may have used any of our builds. Put on one zero, their energies agreed within 0.13 meV per atom in nine of ten, but about one magnetic run in fifty ended in another state."}, "notes": ["A learned potential took the relaxation's first steps, and DFT finished it. No distortion of lower symmetry was looked for, except any that an order of spins or orbitals brings, so the crystal may be unstable against one.", "The values with spin–orbit coupling rest on a further run, with no atom moved. All the others leave it out. In our tests on six compounds, our DFT code and VASP differed by 0.01 eV per atom on average in the coupling's effect on the formation energy.", "The hull is built from a list of measured and predicted phases of these elements, in the same method. Most of those were relaxed by a learned potential and then loosely by DFT, which in a few left the potential's cell as it was.", "In our tests the cohesive energies of 22 transition metals missed by 0.4 eV per atom on average, and a compound carries its elements' errors in proportion.", "The states at the Fermi level are averaged over about 0.1 eV.", "Our list of phases has no other structure of this formula, so none was compared."], "values": {"formation_energy_eV_per_atom": -0.403, "energy_above_hull_meV_per_atom": 44, "cohesive_energy_eV_per_atom": 3.64, "band_gap_eV": 0.0, "states_at_fermi_level_per_eV_per_atom": 0.36, "unenhanced_sommerfeld_coefficient_mJ_per_K2_per_mol_of_atoms": 0.85, "density_g_per_cm3": 10.88, "volume_Å3_per_atom": 17.75, "magnetic_order": "none", "formation_energy_with_spin_orbit_eV_per_atom": -0.424, "band_gap_with_spin_orbit_eV": 0.0, "states_at_fermi_level_with_spin_orbit_per_eV_per_atom": 0.35, "dimensions_of_bonding": 3, "is_polar": false, "nearest_neighbours_Å": {"Hf–Au": 2.85, "Mg–Au": 2.85, "Mg–Zn": 2.85}, "neighbours": {"Mg": "4 Au at 2.85 Å, 4 Zn at 2.85 Å and 6 Hf at 3.29 Å", "Hf": "4 Au at 2.85 Å, 4 Zn at 2.85 Å and 6 Mg at 3.29 Å", "Au": "4 Hf at 2.85 Å, 4 Mg at 2.85 Å and 6 Zn at 3.29 Å", "Zn": "4 Mg at 2.85 Å, 4 Hf at 2.85 Å and 6 Au at 3.29 Å"}, "lowest_mixture_of_other_formulas": [{"formula": "Mg5Au3", "space_group": "I4/mcm", "share_of_atoms": 0.4, "formation_energy_eV_per_atom": -0.542, "structure_is_from": "Alexandria"}, {"formula": "HfZn2", "space_group": "Fd-3m", "share_of_atoms": 0.375, "formation_energy_eV_per_atom": -0.288, "structure_is_from": "the Materials Project"}, {"formula": "HfAu", "space_group": "P4/nmm", "share_of_atoms": 0.15, "formation_energy_eV_per_atom": -0.584, "structure_is_from": "the Materials Project"}, {"formula": "Hf2Au", "space_group": "I4/mmm", "share_of_atoms": 0.075, "formation_energy_eV_per_atom": -0.461, "structure_is_from": "the Materials Project"}], "energy_above_that_mixture_meV_per_atom": 44}, "structure": {"cell": {"a": 6.573}, "sites": [["Mg", "4a", 0, 0, 0], ["Hf", "4b", 0.5, 0.5, 0.5], ["Au", "4c", 0.25, 0.25, 0.25], ["Zn", "4d", 0.75, 0.75, 0.75]], "relaxed_in": "r²SCAN", "before_relaxation": {"source": "a calculated one from the Alexandria database", "space_group": "F-43m", "cell": {"a": 6.625}, "sites": [["Mg", "4a", 0, 0, 0], ["Hf", "4b", 0.5, 0.5, 0.5], ["Au", "4c", 0.25, 0.25, 0.25], ["Zn", "4d", 0.75, 0.75, 0.75]]}}, "notes_on_the_results": {"notes": ["The formation energy is relative to hcp Mg, hcp Hf, fcc Au and hcp Zn.", "No lower state came from starting with parallel spins."]}, "run_times": {"relaxation_and_ground_state": ["The learned potential PET-MAD, first guess at the structure, which DFT may not use (4 atoms): 15 s on 4 vCPUs (AMD EPYC).", "Our DFT code, r²SCAN single point, 4 runs (4 atoms): from 5 s (5×5×5 k-mesh, spin-polarised) to 7 s (432 k-points, spin-polarised, light settings) on 4 vCPUs (AMD EPYC), summing to 24 s.", "Our DFT code, r²SCAN relaxation, 2 runs (4 atoms, 4 steps): 7 s (8×8×8 k-mesh) and 16 s (14×14×14 k-mesh) on 4 vCPUs (AMD EPYC).", "Our DFT code, r²SCAN single point with band energies (4 atoms, 9×9×9 k-mesh, bands at 108 k-points): 10 s on 4 vCPUs (AMD EPYC).", "Our DFT code, r²SCAN single point with density of states (4 atoms, 2,000 k-points): 12 s on 4 vCPUs (AMD EPYC).", "Our DFT code, r²SCAN+SOC single point with density of states (4 atoms, 2,000 k-points): 11 s on 16 vCPUs (AMD EPYC).", "Together these used 8.5 vCPU-minutes."]}}